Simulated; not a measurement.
{"formula": "WN", "space_group": "P-6m2", "property": "plasma frequency and Fermi velocity", "method": {"name": "r²SCAN", "program": "The DFT code and BoltzTraP2 26.3.1", "known_error": "In our tests on 28 metals, its plasma frequencies missed the measured ones by 13% in the median and were mostly too high, most of all in the magnets Fe and FeSn, at 1.7 and 2.6 times the measured."}, "notes": ["BoltzTraP2 interpolated the bands from 672 irreducible k-points. The sums over the Fermi surface are at 300 K, without spin–orbit coupling. The plasma frequency is Drude's, unscreened. All electrons are taken to have one mean free path λ, which isn't calculated. Correlations that make electrons heavier are left out.", "The remaining notes are on the crystal's structure and ground state.", "A real form can lie above another if it is made at high pressure or temperature. DFT can also misrank two forms, as r²SCAN puts rutile above anatase, and hcp Co above bcc."], "structure": {"cell": {"a": 2.852, "c": 2.891}, "sites": [["W", "1a", 0, 0, 0], ["N", "1d", "1/3", "2/3", 0.5]], "relaxed_in": "r²SCAN", "starting_structure": "a calculated one from the Materials Project"}, "values": {"plasma_frequency_eV": 8.55, "rms_fermi_velocity_1e5_m_per_s": 7.64, "resistivity_times_mean_free_path_1e-16_ohm_m2": 5.25, "lowest_plasma_frequency_eV": 8.43, "highest_plasma_frequency_eV": 8.79, "resistivity_times_mean_free_path_along_best_axis_1e-16_ohm_m2": 5.07, "resistivity_times_mean_free_path_along_worst_axis_1e-16_ohm_m2": 5.34}, "ground_state": {"method": "r²SCAN", "program": "dft", "energy_above_hull_meV_per_atom": 326, "magnetic_order": "none"}, "notes_on_the_results": {"notes": ["The plasma frequency is 8.43 eV in the ab plane and 8.79 along c, with a root mean square of 8.55.", "The resistivity times λ is 5.34 × 10⁻¹⁶ Ω m² in the ab plane and 5.07 along c, with a harmonic mean of 5.25.", "The remaining notes are on the crystal's structure and ground state.", "The crystal lies 326 meV per atom above another structure of this formula, one from OQMD in space group Pm-3m."]}, "run_times": {"this_property": ["r²SCAN single point with band energies, 3 runs (2 atoms, 14×14×14 k-mesh): from 3 s (bands at 270 k-points) to 5 s (bands at 672 k-points) on 4 vCPUs (AMD EPYC), summing to 11 s.", "BoltzTraP2, band interpolation and Boltzmann transport, 2 runs (2 atoms): 7 s (2 bands, 270 irreducible k-points) and 10 s (3 bands, 672 irreducible k-points) on 4 vCPUs (Intel Xeon).", "Together these used 1.9 vCPU-minutes."]}}